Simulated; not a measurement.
{"formula": "Ca11Fe2N10", "space_group": "Cm", "property": "band gap and magnetic moments under pressure", "method": {"name": "r²SCAN, from cells of slightly less and more volume with the shape and atoms relaxed, at 0 K", "program": "dft", "known_error": "In our tests of r²SCAN on nine mostly stiff crystals without moments, the gap's dE/d ln V was on average 1.0 eV from the measured one and its dE/dP 7 meV per GPa, though a soft crystal's error per GPa can be many times that, and those tests say nothing of a magnet's slopes."}, "notes": ["The remaining notes are on the crystal's structure and ground state.", "r²SCAN can choose the wrong magnetic order, or give one to a crystal that really has none."], "caution": "The crystal's structure or ground state is in some doubt; see the notes after the results.", "structure": {"cell": {"a": 6.299, "b": 10.379, "c": 12.311, "beta": 94.23}, "sites": [["Ca", "2a", 0, 0, 0], ["Ca", "2a", 0.201, 0, 0.3651], ["Ca", "2a", 0.4272, 0, 0.6211], ["Ca", "4b", 0.0271, 0.1933, 0.6135], ["Ca", "4b", 0.1055, 0.3048, 0.3818], ["Ca", "4b", 0.4068, 0.2082, 0.8672], ["Ca", "4b", 0.4541, 0.1994, 0.1214], ["Fe", "2a", 0.7825, 0, 0.2432], ["Fe", "2a", 0.8398, 0, 0.7507], ["N", "2a", 0.1048, 0, 0.7295], ["N", "2a", 0.5129, 0, 0.2537], ["N", "4b", 0.1619, 0.1978, 0.9972], ["N", "4b", 0.2025, 0.3567, 0.7342], ["N", "4b", 0.3157, 0.1661, 0.4969], ["N", "4b", 0.4138, 0.3578, 0.2673]], "relaxed_in": "r²SCAN", "starting_structure": "a calculated one from the Alexandria database"}, "values": {"gap_slope_with_pressure_meV_per_GPa": -69.4, "gap_slope_with_log_volume_eV": 4.0, "least_direct_gap_slope_with_log_volume_eV": 4.0, "log_moment_slope_with_log_volume": 0.24, "hydrostatic_bulk_modulus_GPa": 57.6}, "ground_state": {"method": "r²SCAN", "program": "dft", "energy_above_hull_meV_per_atom": 38, "band_gap_eV": 0.81, "magnetic_order": "ferrimagnetic", "kind_of_order_is_decided_in_this_method": false}, "notes_on_the_results": {"notes": ["With 2% less and more volume (steps of 0.02 in ln V), and the shape and atoms relaxed, in the same magnetic order, the pressure changes by +1.18 and −1.12 GPa, which is a bulk modulus of 57.6 GPa. Each 1% of volume changes a by 0.35%, b by 0.39% and c by 0.23%, and the angles too.", "The r²SCAN gap changes by −79 meV when squeezed and by +81 meV when stretched, so dE/d ln V is 4.00 eV and dE/dP is −69.4 meV per GPa.", "The gap stays direct, so the least direct gap has nearly the same slope.", "The integral of the spin density's size, which is 0.21 μB per atom, changes by −0.48% when squeezed and by +0.48% when stretched, so d ln m/d ln V is 0.24.", "The remaining notes are on the crystal's structure and ground state.", "The magnetic order is undecided, since the lowest states are too close to rank with confidence. Its opposed Fe moments are equal, as in an antiferromagnet, and it counts as ferrimagnetic only because no symmetry relates their sites.", "The gap depends on the order: in r²SCAN and on the same k-points, another state, with a net moment of 4.0 μB per formula unit, has a gap that is 0.06 eV narrower.", "Without a U, the gap in r²SCAN of a compound with moments on an open d shell can be several times too narrow."]}, "run_times": {"this_property": ["r²SCAN relaxation in a fixed cell, 7 runs (23 atoms, 108 k-points, spin-polarised): from 70 s (3 steps) to 2.9 min (6 steps) on 16 vCPUs (AMD EPYC), summing to 12 min.", "r²SCAN single point with band energies, 3 runs (23 atoms, 108 k-points, spin-polarised): from 46 s to 66 s (both of those: bands at 33 k-points) on 16 vCPUs (AMD EPYC), summing to 3.0 min.", "Together these used 4.1 vCPU-hours."]}}